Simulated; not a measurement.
{"formula": "SrAu2Al2", "space_group": "P4/nmm", "property": "optical response and colour of a metal", "method": {"name": "r²SCAN", "program": "dft", "known_error": "In our tests on 21 metals, its reflectance near 633 nm missed the measured one by 4 percentage points in the median, but by 19 to 28 in copper, TiN and AuAl₂, and in an earlier test by 38 in VN."}, "notes": ["The spectrum is that of independent particles, without local fields or spin–orbit coupling. The free electrons' damping isn't calculated, but taken as 0.1 eV. The transitions between bands are smeared by 0.1 eV, and their lifetimes, which would smooth peaks and dips, are left out.", "A reflectance is a flat surface's at normal incidence, and the colour is that of its mirror reflection in daylight. They and ε are means over polarisations. The film is free-standing and has that mean ε, and the sunlight is AM1.5G. The sphere is far smaller than the wavelength, and a value for a range is a mean over photon energy.", "r²SCAN puts the filled d bands of Au too high, so any transitions from them begin too low, in a true metal by some tenths of an eV.", "The lowest plasmon is taken as the first energy at which ε₁ rises through zero with an ε₂ under 2, or under 5 if that zero is sharp. The strongest peak of energy loss can lie far higher. Over 8 eV ε₁ often grazes zero, so the plasmon can be many eV wide, and another zero could have counted. Its energy hasn't been tested against measurement.", "The remaining notes are on the crystal's structure and ground state.", "A real form can lie above another if it is made at high pressure or temperature. DFT can also misrank two forms, as r²SCAN puts rutile above anatase, and hcp Co above bcc."], "caution": "The crystal's structure or ground state is in some doubt; see the notes after the results.", "structure": {"origin_choice": 2, "cell": {"a": 4.495, "c": 10.506}, "sites": [["Sr", "2c", 0.25, 0.25, 0.2491], ["Au", "2a", 0.75, 0.25, 0], ["Au", "2c", 0.25, 0.25, 0.6287], ["Al", "2b", 0.75, 0.25, 0.5], ["Al", "2c", 0.25, 0.25, 0.875]], "relaxed_in": "r²SCAN", "starting_structure": "a calculated one from the Materials Project"}, "values": {"unscreened_plasma_energy_of_free_electrons_eV": 4.98, "least_unscreened_plasma_energy_over_polarisations_eV": 3.35, "polarisation_of_plasmon_and_onset": "across c", "lowest_plasmon_eV": 8.48, "interband_onset_eV": null, "reflectance_percent": {"450 nm": 67, "550 nm": 68, "633 nm": 67, "650 nm": 68}, "permittivity_at_633_nm": {"ε1": -11, "ε2": 15}, "interband_ε2": {"0.5 eV": 100, "0.75 eV": 64, "1 eV": 38, "1.25 eV": 28, "1.5 eV": 21, "2 eV": 15, "3 eV": 5.9, "5 eV": 5.4}, "plasmonic_quality_−ε1/ε2_at_633_nm": 0.73, "colour_CIELAB": {"L*": 86, "a*": -1, "b*": 1, "C*": 2}, "sunlight_absorbed_by_an_opaque_piece_percent": 29, "daylight_through_a_10_nm_film_percent": 29, "width_of_hyperbolic_range_eV": 0.0, "absorption_of_a_small_sphere_in_water_um2_per_um3": {"400 to 700 nm": 25, "700 to 1350 nm": 4.2}, "mean_interband_ε2_from_800_to_2500_nm": 45}, "ground_state": {"method": "r²SCAN", "program": "dft", "energy_above_hull_meV_per_atom": 8, "magnetic_order": "none"}, "notes_on_the_results": {"notes": ["The free electrons' plasma energy is 4.98 eV (5.6 across c and 3.4 along c). The plasmon is given for light polarised across c, where the crystal conducts best. With the transitions between bands, the lowest plasmon lies at 8.48 eV, where that polarisation's ε₁ rises through zero and ε₂, with the free electrons' part, is 1.7. By axis, the lowest plasmons are: none under 8 eV across c and 3.49 eV (a zero at 0.28 eV is too damped) along c.", "Up to 8 eV, the mean ε₂ of the transitions between bands has a local peak of 5.6 at 4.9 eV. For light polarised across c, the ε₂ of the transitions between bands is already over 1 at 0.3 eV, the lowest energy that is looked at, so no onset is given. A clear window, in which it stays under 1 just above the plasmon, is looked for only where the plasmon lies under 5 eV.", "At 633 nm, depending on the polarisation, it reflects 64% across c and 74% along c, a contrast of 10 points.", "Between 0.5 and 5 eV, a small sphere of it in water absorbs with its most prominent peak at 3.96 eV, where its cross-section for each volume is 77 μm² per μm³ and ε is −2.0 + 4.0i for the polarisation that absorbs most. The sphere's plasmon needs ε₁ near −3.5 and a small ε₂.", "From 3.49 eV to 5.16 eV, ε₁ is negative for one polarisation and positive for another, and that is the widest of several such stretches. But to count as hyperbolic it has to be larger in size than ε₂ in both, and no such range is 0.05 eV wide. Within that stretch it comes nearest at 3.68 eV, where ε is −3.1 + 4.0i across c and 1.8 + 4.0i along c.", "The remaining notes are on the crystal's structure and ground state.", "The crystal lies 8 meV per atom above another structure of this formula, one from OQMD in space group I4/mmm."]}, "run_times": {"this_property": ["r²SCAN single point with independent-particle optics (10 atoms, 294 k-points, 71 empty bands): 13 min on 4 vCPUs (AMD EPYC)."]}}